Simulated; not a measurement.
{"formula": "Ba2Sr4Sb3O2", "space_group": "I4/mmm", "property": "electric field gradients and quadrupole couplings", "method": {"name": "r²SCAN+rVV10", "program": "dft", "known_error": "In our tests on 74 crystals, 83 quadrupole couplings of various elements lay typically 10% from the measured ones, and within 25% four times in five, though small ones can be far off."}, "notes": ["The gradients are for atoms at rest. Vzz is the tensor's principal value of largest size. A coupling is the size of eQVzz/h, for the isotope's tabulated quadrupole moment Q (Stone, IAEA, INDC(NDS)-0833, 2021). A site's number counts its element's sites in the structure's order.", "Spin–orbit coupling is left out, which can move the gradients at and beside Sb. In our tests it moved some heavy elements' by next to nothing, and Bi's in Bi₂Se₃ by over half."], "caution": "Some of these results are doubtful; see the notes after them.", "structure": {"cell": {"a": 5.059, "c": 27.019}, "sites": [["Ba", "4e", 0, 0, 0.3073], ["Sr", "8g", 0, 0.5, 0.0817], ["Sb", "2a", 0, 0, 0], ["Sb", "4e", 0, 0, 0.1707], ["O", "4e", 0, 0, 0.4015]], "relaxed_in": "r²SCAN+rVV10", "starting_structure": "a calculated one from the Alexandria database"}, "values": {"sites": {"Ba": {"Vzz_1e21_V_per_m2": -10.2, "asymmetry": 0.0, "isotope": "137Ba", "quadrupole_coupling_size_MHz": 58.2, "highest_NQR_line_MHz": 29.1}, "Sr": {"Vzz_1e21_V_per_m2": -7.85, "asymmetry": 0.24, "isotope": "87Sr", "quadrupole_coupling_size_MHz": 57.9, "highest_NQR_line_MHz": 9.6}, "Sb1": {"Vzz_1e21_V_per_m2": 8.51, "asymmetry": 0.0, "Vzz_axis": "along c", "isotope": "121Sb", "quadrupole_coupling_size_MHz": 112, "highest_NQR_line_MHz": 33.5}, "Sb2": {"Vzz_1e21_V_per_m2": 1.29, "asymmetry": 0.0, "Vzz_axis": "along c (towards a neighbouring Ba)", "isotope": "121Sb", "quadrupole_coupling_size_MHz": 16.9, "highest_NQR_line_MHz": 5.07}, "O": {"Vzz_1e21_V_per_m2": -0.82, "asymmetry": 0.0, "isotope": "17O", "quadrupole_coupling_size_MHz": 0.508, "highest_NQR_line_MHz": 0.152}}}, "ground_state": {"method": "r²SCAN+rVV10", "program": "dft", "energy_above_hull_meV_per_atom": 90, "magnetic_order": "none"}, "notes_on_the_results": {"notes": ["By Löwdin's projections, Sb1's p orbital along the axis of Vzz holds 1.24 electrons, and the two across it 1.35 each on average; Sb2's p orbital along the axis of Vzz holds 1.30 electrons, and the two across it 1.29 each on average. These counts move charge from anions to cations, so they compare only between sites with like neighbours, and to about 0.03 electron. In our tests an imbalance of under 0.2 electron followed the gradient poorly.", "At Ba, Sr and O, a coarser mesh of k-points may change the gradient by up to a quarter, or by 0.04 × 10²¹ V/m² where it is small."]}, "run_times": {"this_property": ["r²SCAN+rVV10 single point with electric field gradients (11 atoms, 675 k-points): 11 s on 16 vCPUs (AMD EPYC).", "r²SCAN+rVV10 single point with electric field gradients (11 atoms, 256 k-points): 31 s on 4 vCPUs (AMD EPYC).", "r²SCAN+rVV10 single point (11 atoms, 256 k-points): 30 s on 4 vCPUs (AMD EPYC).", "Together these used 7.0 vCPU-minutes."]}}